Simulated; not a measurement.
{"formula": "SrY4Rh5", "space_group": "P4/mmm", "property": "electric field gradients and quadrupole couplings", "method": {"name": "r²SCAN", "program": "dft", "known_error": "In our tests on 74 crystals, 83 quadrupole couplings of various elements lay typically 10% from the measured ones, and within 25% four times in five, though small ones can be far off."}, "notes": ["The gradients are for atoms at rest. Vzz is the tensor's principal value of largest size. A coupling is the size of eQVzz/h, for the isotope's tabulated quadrupole moment Q (Stone, IAEA, INDC(NDS)-0833, 2021). A site's number counts its element's sites in the structure's order."], "caution": "Some of these results are doubtful; see the notes after them.", "structure": {"cell": {"a": 3.439, "c": 17.396}, "sites": [["Sr", "1a", 0, 0, 0], ["Y", "2g", 0, 0, 0.2058], ["Y", "2g", 0, 0, 0.4022], ["Rh", "1d", 0.5, 0.5, 0.5], ["Rh", "2h", 0.5, 0.5, 0.1199], ["Rh", "2h", 0.5, 0.5, 0.3073]], "relaxed_in": "r²SCAN", "starting_structure": "a calculated one from the Alexandria database"}, "values": {"sites": {"Sr": {"Vzz_1e21_V_per_m2": -3.98, "asymmetry": 0.0, "Vzz_axis": "along c (towards a neighbouring Y)", "isotope": "87Sr", "quadrupole_coupling_size_MHz": 29.3, "highest_NQR_line_MHz": 4.89}, "Y1": {"Vzz_1e21_V_per_m2": 1.4, "asymmetry": 0.0}, "Y2": {"Vzz_1e21_V_per_m2": 0.66, "asymmetry": 0.0}, "Rh1": {"Vzz_1e21_V_per_m2": -1.29, "asymmetry": 0.0}, "Rh2": {"Vzz_1e21_V_per_m2": null}, "Rh3": {"Vzz_1e21_V_per_m2": -0.9, "asymmetry": 0.0}}}, "ground_state": {"method": "r²SCAN", "program": "dft", "energy_above_hull_meV_per_atom": 32, "magnetic_order": "none"}, "notes_on_the_results": {"notes": ["In 10²¹ V/m², Vzz comes out as +0.47 (asymmetry 0.00) at Rh2. That isn't given as a value, since it changes much with the k-points.", "At Y1, Y2, Rh1 and Rh3, a coarser mesh of k-points may change the gradient by up to a quarter, or by 0.04 × 10²¹ V/m² where it is small."]}, "run_times": {"this_property": ["r²SCAN single point with electric field gradients (10 atoms, 1,944 k-points): 16 s on 16 vCPUs (AMD EPYC).", "r²SCAN single point with electric field gradients (10 atoms, 900 k-points): 32 s on 4 vCPUs (AMD EPYC).", "Together these used 6.4 vCPU-minutes."]}}